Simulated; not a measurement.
{"formula": "Sc4Ir2PdGa", "space_group": "R-3m", "property": "electric field gradients and quadrupole couplings", "method": {"name": "r²SCAN", "program": "dft", "known_error": "In our tests on 74 crystals, 83 quadrupole couplings of various elements lay typically 10% from the measured ones, and within 25% four times in five, though small ones can be far off."}, "notes": ["Spin–orbit coupling is left out, which can move the gradients at and beside Ir. In our tests it moved some heavy elements' by next to nothing, and Bi's in Bi₂Se₃ by over half."], "caution": "Some of these results are doubtful; see the notes after them.", "values": {"sites": null}, "structure": {"cell": {"a": 4.61, "c": 22.676}, "sites": [["Sc", "6c", 0, 0, 0.1234], ["Sc", "6c", 0, 0, 0.3737], ["Ir", "6c", 0, 0, 0.249], ["Pd", "3a", 0, 0, 0], ["Ga", "3b", 0, 0, 0.5]], "relaxed_in": "r²SCAN", "starting_structure": "a calculated one from the Alexandria database"}, "ground_state": {"method": "r²SCAN", "program": "dft", "energy_above_hull_meV_per_atom": 27, "magnetic_order": "none"}, "notes_on_the_results": {"notes": ["The gradients are for atoms at rest. Vzz is the tensor's principal value of largest size, in 10²¹ V/m², and η its asymmetry. C_Q is the size of eQVzz/h, for ¹⁹¹Ir, which has spin 3/2 and Q = +816 mb (Stone, IAEA, INDC(NDS)-0833, 2021). A site's number counts its element's sites in the structure's order. None is given as a value, since a gradient at Ir didn't settle.", "The gradient at Ir didn't settle, since its Vzz of about −0.12 changes by 0.13 on a coarser mesh of k-points.", "Vzz at other sites: Sc1 −0.72, Sc2 +0.71, Pd −0.31, Ga −0.31.", "At another element's site that isn't called unsure, a coarser mesh of k-points may change the gradient by up to a quarter, or by 0.04 × 10²¹ V/m² where it is small."]}, "run_times": {"this_property": ["r²SCAN single point with electric field gradients (8 atoms, 2,916 k-points, 800 eV cutoff): 49 s on 16 vCPUs (AMD EPYC).", "r²SCAN single point with electric field gradients (8 atoms, 1,372 k-points, 800 eV cutoff): 1.9 min on 4 vCPUs (AMD EPYC).", "Together these used 20 vCPU-minutes."]}}